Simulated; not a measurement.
{"material": "I-4 Ni₃P(110) on Pm-3m ZrIr₃(100)", "family": "joints between two conductors", "design": {"substrate": "ZrIr3", "film": "Ni3P", "fit": 1}, "method": "One abrupt interface between two stoichiometric slabs in vacuum, at 0 K, with the film strained to the substrate. Indices are on the axes of each space group's standard setting. Each crystal was relaxed beforehand in r²SCAN+rVV10 in VASP. The learned potential PET-MAD ranked its faces and endings, and with D3 chose the arrangement, and but for magnetic metals and some other magnets set the film's thinning and inner displacements and each slab's far face, which DFT holds as they are. r²SCAN+rVV10 in our DFT code (PAW, 480 eV, dipole correction) relaxed up to 6 Å on each side of the interface, and the same atoms of each slab alone, for up to three pairs of endings. The values are those of the pair with the highest work of separation less the cost of its two cuts, which is the potential's less what the bare slabs gain in DFT.", "check_against_measurements": {"summary": "The works were compared with published values for 30 pairs. The 6 pairs of solid elements, whose values rest on estimated surface energies, were 0.27 J/m² off (root mean square), but the 24 of a metal on a carbide, nitride or boride, mostly measured as liquid drops and then raised by 28% (the median by which the solid metals' calculated surface energies exceed their liquids' measured surface tensions), were 1.3 J/m² too high on average, and their differences hardly beat predicting none (1.15 against 1.26 J/m²). The work functions of 41 faces, nearly all of elements, were 0.31 eV off, and 0.11 eV too low on average. Works between other compounds, and the distance, are unchecked. About a fifth of the library was added after this comparison: most of its magnets, ordered alloys and semimetals, every crystal of over 24 atoms, and those with Pr, Nd or a noble gas.", "properties": {"work of separation": {"bar": "missed, with an error in a change of 1.18 J/m², against a bar of 0.45 and 1.44 for predicting no change", "least_change_taken_as_resolved": "1.45 J/m²"}, "contact potential": {"bar": "missed, with an error in a change of 0.41 eV, against a bar of 0.30 and 0.82 for predicting no change", "least_change_taken_as_resolved": "0.45 eV"}}}, "warnings": ["Nothing tests how far the two crystals would react in time, or whether this interface could be grown. Other faces, endings or oxygen contents can give very different values."], "substrate": {"formula": "ZrIr3", "space_group": "Pm-3m", "lattice_lengths_A": [3.943, 3.943, 3.943], "face": "(100)", "cells_in_the_ending": 1, "outer_planes_before_relaxing": "ZrIr, Ir₂ at 2.0 Å", "on_the_relaxed_bare_face": "each element's outermost atom lies at a depth of 0.0 Å for Zr and 0.1 Å for Ir", "bare_work_function_eV": 4.74}, "film": {"formula": "Ni3P", "space_group": "I-4", "lattice_lengths_A": [8.844, 8.844, 4.317], "face": "(110)", "cells_in_the_ending": 1, "outer_planes_before_relaxing": "Ni₂, NiP at 0.4 Å, P at 1.0 Å, Ni at 1.3 Å", "on_the_relaxed_bare_face": "each element's outermost atom lies at a depth of 0.0 Å for Ni and 0.1 Å for P", "note": "The lattice lengths are the unstrained crystal's, and the bare levels the strained film's.", "bare_work_function_eV": 4.88}, "fit": "3 cells of Ni₃P(110) on 5 of ZrIr₃(100), with [1-13] along [012], in 77.7 Å² and 156 atoms; the film is strained by −0.3% and −3.7% in the plane and +2.6% along its normal", "values": {"work_of_separation_J_per_m2": 3.95, "shortest_distance_across_A": 2.32, "contact_potential_eV": 0.14}, "standard_errors": {"work_of_separation_J_per_m2": 0.07, "contact_potential_eV": 0.2}, "definitions": {"work_of_separation_J_per_m2": "The energy to part the interface into two relaxed slabs, with the film still strained.", "shortest_distance_across_A": "The shortest distance between an atom of the substrate and one of the film.", "contact_potential_eV": "The film's work function less the substrate's, on the bare faces that join.", "standard_errors": "Rough allowances for tied endings, a field in a slab, charge in r²SCAN's bands or a semimetal's gap on the k-mesh. They aren't statistical, and leave out the method's own error."}, "search": ["the learned potential PET-MAD, with D3's dispersion, relaxed 32 placings of 2 pairs of endings, and has a work of separation of 4.20 J/m² for this one", "ZrIr₃ ends, before relaxing and in one cell of its face, in ZrIr, Ir₂ at 2.0 Å", "Ni₃P ends, before relaxing and in one cell of its face, in Ni₂, NiP at 0.4 Å, P at 1.0 Å, Ni at 1.3 Å"], "other_endings": ["in the same DFT with ZrIr₃ ending in Ir₂, ZrIr at 2.0 Å, which ranks 0.12 J/m² behind: contact potential −0.25 eV and work of separation 3.82 J/m², with a bare work function of 5.13 eV for ZrIr₃ and P–Ir nearest across (its joined cell's furthest atom, of Ir, moved 0.50 Å)", "another pair of endings ties with the first, in this ranking or in the potential's alone, so its values could have come first"], "bonding": "shortest distance across 2.32 Å (P–Ir, the film's atom first); contacts within 1.17 times their covalent radii and 0.7 Å of both atoms' shortest: P–Ir 3.9 per nm² at 2.32–2.51 Å, Ni–Ir 15.4 per nm² at 2.36–2.94 Å, Ni–Zr 18.0 per nm² at 2.48–3.33 Å, P–Zr 6.4 per nm² at 2.76–3.22 Å", "structure": {"cell_A": [[3.943, 7.885, 0.0], [-7.885, 3.943, 0.0], [0.0, 0.0, 36.0]], "symbols": "Ir Ir Zr Ir Ir Ir Zr Ir Ir Ir Zr Ir Ir Ir Zr Ir Ir Ir Zr Ir Ir Ir Zr Ir Ir Ir Zr Ir Ir Ir Zr Ir Ir Ir Zr Ir Ir Ir Zr Ir Ir Ir Zr Ir Ir Ir Zr Ir Ir Ir Zr Ir Ir Ir Zr Ir Ir Ir Zr Ir Ni Ni P Ni P Ni Ni Ni Ni Ni Ni P Ni P Ni Ni Ni Ni P Ni P Ni Ni Ni Ni Ni Ni P Ni P Ni Ni Ni Ni P Ni P Ni Ni Ni Ni Ni Ni P Ni P Ni Ni Ni Ni P Ni P Ni Ni Ni Ni Ni Ni P Ni P Ni Ni Ni Ni P Ni P Ni Ni Ni Ni Ni Ni P Ni P Ni Ni Ni Ni P Ni P Ni Ni Ni Ni Ni Ni P Ni P Ni Ni", "substrate_atoms": 60, "positions_from_the_learned_potential_A": [[-3.94, 5.92, 6.53], [-1.97, 3.94, 6.53], [-3.94, 3.94, 8.41], [-1.97, 5.91, 8.37], [-3.94, 5.91, 10.37], [-1.97, 3.94, 10.37], [-3.96, 3.96, 12.32], [-1.98, 5.91, 12.34], [-3.99, 5.96, 14.32], [-1.96, 3.93, 14.27], [-3.82, 3.96, 16.19], [-2.02, 5.95, 16.13], [-3.94, 9.86, 6.53], [-1.97, 7.88, 6.53], [-3.94, 7.89, 8.41], [-1.97, 9.86, 8.37], [-3.94, 9.86, 10.37], [-1.97, 7.88, 10.37], [-3.96, 7.89, 12.33], [-1.98, 9.86, 12.34], [-3.94, 9.88, 14.37], [-2.01, 7.91, 14.28], [-3.9, 7.98, 16.33], [-1.87, 9.88, 16.25], [0.0, 1.97, 6.53], [-5.91, 3.94, 6.53], [-7.88, 3.94, 8.41], [-5.91, 5.91, 8.37], [0.0, 1.97, 10.37], [-5.91, 3.94, 10.37], [-7.88, 3.95, 12.34], [-5.92, 5.92, 12.35], [0.03, 1.94, 14.36], [-5.92, 3.95, 14.37], [-3.93, 11.72, 16.47], [-5.92, 5.9, 16.28], [0.0, 5.92, 6.53], [-5.91, 7.88, 6.53], [0.0, 3.94, 8.41], [1.97, 5.91, 8.37], [0.0, 5.91, 10.37], [-5.91, 7.88, 10.37], [0.02, 3.93, 12.33], [1.98, 5.91, 12.36], [-0.01, 5.89, 14.3], [1.96, 3.97, 14.38], [-0.11, 3.95, 16.3], [1.87, 5.88, 16.35], [-3.94, 1.97, 6.53], [1.98, 7.88, 6.53], [0.0, 7.89, 8.41], [-1.97, 1.97, 8.37], [-3.94, 1.97, 10.37], [1.97, 7.88, 10.37], [0.01, 7.88, 12.32], [-1.96, 1.96, 12.34], [-3.92, 1.98, 14.27], [2.01, 7.86, 14.35], [-0.06, 7.89, 16.11], [-1.93, 1.93, 16.2], [-4.13, 8.13, 29.47], [-1.54, 8.01, 29.45], [-2.85, 6.36, 29.29], [-3.62, 1.81, 29.16], [-4.81, 3.6, 28.8], [-2.26, 9.87, 28.3], [-4.71, 9.09, 27.33], [-2.84, 7.55, 27.31], [-0.62, 8.31, 26.95], [-4.02, 2.79, 26.82], [-2.57, 9.8, 25.94], [-3.39, 6.38, 25.59], [-4.46, 8.2, 24.96], [-5.24, 3.41, 25.04], [-2.05, 7.86, 24.63], [-0.05, 9.52, 24.59], [-3.37, 6.22, 23.28], [-2.11, 10.04, 23.28], [-3.44, 8.39, 22.85], [-4.35, 3.9, 22.88], [-0.16, 9.67, 22.28], [-1.52, 7.97, 21.96], [-4.04, 7.12, 21.09], [-3.55, 9.56, 20.97], [-1.34, 10.28, 20.58], [0.58, 8.74, 20.5], [-1.94, 7.79, 19.64], [-4.07, 8.22, 19.25], [-3.87, 6.09, 18.32], [-0.73, 9.23, 18.51], [-2.82, 9.78, 18.5], [-4.84, 3.53, 18.41], [-2.82, 4.19, 29.47], [-0.22, 4.07, 29.45], [-1.53, 2.42, 29.29], [1.63, 5.76, 29.16], [0.45, 7.54, 28.8], [-0.94, 5.93, 28.3], [-3.39, 5.15, 27.33], [-1.52, 3.61, 27.31], [0.7, 4.37, 26.95], [1.24, 6.73, 26.82], [-1.26, 5.86, 25.94], [-2.07, 2.43, 25.59], [-3.14, 4.26, 24.96], [0.02, 7.36, 25.04], [-0.74, 3.92, 24.63], [1.27, 5.58, 24.59], [-2.07, 2.29, 23.27], [-0.78, 6.08, 23.28], [-2.13, 4.44, 22.83], [0.91, 7.82, 22.9], [1.18, 5.71, 22.27], [-0.21, 4.04, 21.91], [-2.76, 3.22, 21.04], [-2.18, 5.61, 20.96], [0.03, 6.38, 20.55], [1.89, 4.74, 20.45], [-0.6, 3.9, 19.55], [-2.74, 4.4, 19.16], [-2.63, 2.3, 18.58], [0.73, 5.43, 18.61], [-1.34, 5.93, 18.4], [0.77, 7.6, 18.41], [2.44, 8.13, 29.47], [-6.79, 4.07, 29.45], [-4.16, 10.3, 29.29], [-4.94, 5.76, 29.16], [1.76, 3.6, 28.8], [0.37, 1.99, 28.3], [-2.08, 1.21, 27.33], [3.73, 7.55, 27.31], [-5.87, 4.37, 26.95], [-5.33, 6.73, 26.82], [0.06, 1.92, 25.94], [3.18, 6.38, 25.59], [2.12, 8.2, 24.96], [1.33, 3.41, 25.04], [-7.31, 3.92, 24.63], [-5.31, 5.58, 24.59], [-4.69, 10.16, 23.27], [0.52, 2.15, 23.27], [-0.82, 0.5, 22.86], [-5.66, 7.82, 22.89], [-5.42, 5.72, 22.24], [-6.79, 4.03, 21.93], [2.5, 7.18, 21.08], [-0.87, 1.72, 21.02], [-6.57, 6.37, 20.47], [-4.65, 4.8, 20.43], [-7.18, 3.94, 19.58], [2.59, 8.46, 19.24], [2.78, 6.3, 18.72], [-5.96, 5.41, 18.57], [-0.12, 2.0, 18.17], [-5.93, 7.64, 18.21]], "relaxed_positions_A": [[-3.94, 5.92, 6.53], [-1.97, 3.94, 6.53], [-3.94, 3.94, 8.41], [-1.97, 5.91, 8.37], [-3.94, 5.91, 10.37], [-1.97, 3.94, 10.37], [-3.95, 3.95, 12.32], [-1.98, 5.91, 12.31], [-3.99, 5.94, 14.31], [-1.95, 3.93, 14.26], [-3.81, 3.94, 16.18], [-2.04, 5.95, 16.14], [-3.94, 9.86, 6.53], [-1.97, 7.88, 6.53], [-3.94, 7.89, 8.41], [-1.97, 9.86, 8.37], [-3.94, 9.86, 10.37], [-1.97, 7.88, 10.37], [-3.96, 7.89, 12.32], [-1.97, 9.86, 12.32], [-3.94, 9.88, 14.36], [-2.01, 7.9, 14.27], [-3.89, 7.98, 16.29], [-1.87, 9.87, 16.25], [0.0, 1.97, 6.53], [-5.91, 3.94, 6.53], [-7.88, 3.94, 8.41], [-5.91, 5.91, 8.37], [0.0, 1.97, 10.37], [-5.91, 3.94, 10.37], [-7.88, 3.94, 12.33], [-5.91, 5.91, 12.33], [0.03, 1.94, 14.35], [-5.92, 3.94, 14.36], [-3.93, 11.72, 16.42], [-5.92, 5.91, 16.28], [0.0, 5.92, 6.53], [-5.91, 7.88, 6.53], [0.0, 3.94, 8.41], [1.97, 5.91, 8.37], [0.0, 5.91, 10.37], [-5.91, 7.88, 10.37], [0.02, 3.93, 12.32], [1.97, 5.91, 12.33], [-0.0, 5.88, 14.29], [1.96, 3.96, 14.37], [-0.11, 3.95, 16.27], [1.89, 5.87, 16.35], [-3.94, 1.97, 6.53], [1.98, 7.88, 6.53], [0.0, 7.89, 8.41], [-1.97, 1.97, 8.37], [-3.94, 1.97, 10.37], [1.97, 7.88, 10.37], [0.01, 7.88, 12.33], [-1.96, 1.96, 12.31], [-3.91, 1.97, 14.28], [2.02, 7.86, 14.35], [-0.06, 7.85, 16.08], [-1.91, 1.93, 16.23], [-4.13, 8.15, 29.5], [-1.53, 8.03, 29.48], [-2.84, 6.38, 29.33], [-3.62, 1.83, 29.19], [-4.8, 3.62, 28.83], [-2.25, 9.89, 28.34], [-4.7, 9.11, 27.36], [-2.83, 7.57, 27.35], [-0.61, 8.33, 26.99], [-4.02, 2.81, 26.85], [-2.57, 9.82, 25.97], [-3.38, 6.39, 25.63], [-4.45, 8.22, 24.99], [-5.23, 3.43, 25.08], [-2.05, 7.88, 24.67], [-0.04, 9.54, 24.63], [-3.37, 6.24, 23.28], [-2.1, 10.05, 23.3], [-3.45, 8.41, 22.87], [-4.34, 3.91, 22.9], [-0.15, 9.67, 22.3], [-1.53, 7.97, 21.97], [-4.05, 7.15, 21.09], [-3.55, 9.57, 20.97], [-1.33, 10.3, 20.6], [0.56, 8.74, 20.51], [-1.9, 7.85, 19.63], [-4.06, 8.24, 19.23], [-3.86, 6.1, 18.31], [-0.76, 9.26, 18.36], [-2.83, 9.82, 18.51], [-4.85, 3.54, 18.43], [-2.81, 4.21, 29.5], [-0.22, 4.09, 29.48], [-1.53, 2.44, 29.33], [1.64, 5.77, 29.19], [0.45, 7.56, 28.83], [-0.94, 5.95, 28.34], [-3.39, 5.17, 27.36], [-1.52, 3.63, 27.35], [0.7, 4.39, 26.99], [1.24, 6.75, 26.85], [-1.25, 5.88, 25.97], [-2.07, 2.45, 25.63], [-3.14, 4.28, 24.99], [0.02, 7.37, 25.08], [-0.73, 3.93, 24.67], [1.27, 5.6, 24.63], [-2.07, 2.31, 23.28], [-0.78, 6.09, 23.3], [-2.13, 4.46, 22.84], [0.91, 7.83, 22.93], [1.18, 5.72, 22.27], [-0.21, 4.04, 21.93], [-2.77, 3.24, 21.05], [-2.18, 5.62, 20.94], [0.03, 6.37, 20.54], [1.88, 4.75, 20.44], [-0.61, 3.93, 19.56], [-2.75, 4.39, 19.14], [-2.66, 2.29, 18.57], [0.73, 5.44, 18.53], [-1.34, 5.95, 18.4], [0.74, 7.62, 18.42], [2.44, 8.15, 29.5], [-6.79, 4.09, 29.48], [-4.16, 10.32, 29.33], [-4.93, 5.77, 29.19], [1.77, 3.62, 28.83], [0.38, 2.01, 28.34], [-2.07, 1.23, 27.36], [3.74, 7.57, 27.35], [-5.87, 4.39, 26.99], [-5.33, 6.75, 26.85], [0.06, 1.93, 25.97], [3.19, 6.39, 25.63], [2.12, 8.22, 24.99], [1.34, 3.43, 25.08], [-7.3, 3.93, 24.67], [-5.3, 5.6, 24.63], [-4.69, 10.18, 23.29], [0.53, 2.16, 23.29], [-0.82, 0.52, 22.88], [-5.65, 7.84, 22.91], [-5.41, 5.73, 22.25], [-6.79, 4.05, 21.95], [2.5, 7.2, 21.09], [-0.88, 1.73, 21.01], [-6.57, 6.37, 20.48], [-4.65, 4.82, 20.42], [-7.19, 3.97, 19.61], [2.56, 8.45, 19.24], [2.77, 6.3, 18.72], [-5.96, 5.42, 18.55], [-0.14, 2.01, 18.19], [-5.92, 7.64, 18.2]], "largest_force_eV_per_A": 0.032}, "run_times": ["structure search with the learned potential PET-MAD and D3 (156 atoms): 263 s on 16 vCPUs (AMD EPYC).", "r²SCAN+rVV10 relaxation of a slab in our DFT code, 5 runs (60 to 156 atoms): 28 to 1,067 s each on 16 vCPUs (AMD EPYC, Intel Xeon).", "r²SCAN+rVV10 single point of a slab in our DFT code, 5 runs (60 to 156 atoms): 23 to 421 s each on 16 vCPUs (AMD EPYC, Intel Xeon)."]}